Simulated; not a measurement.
{"formula": "MnRu4Ge3", "space_group": "I4/mmm", "property": "relaxed structure and formation energy", "method": {"name": "r²SCAN", "program": "dft", "known_error": "On magnetic metals in our tests, it missed measured formation enthalpies by 0.08 eV per atom and volumes by 2% on average. Its competing phases and elements may have used any of our builds. Put on one zero, their energies agreed within 0.13 meV per atom in nine of ten, but about one magnetic run in fifty ended in another state."}, "notes": ["A learned potential took the relaxation's first steps, and DFT finished it. No distortion of lower symmetry was looked for, except any that an order of spins or orbitals brings, so the crystal may be unstable against one.", "The hull is built from a list of measured and predicted phases of these elements, in the same method. Most of those were relaxed by a learned potential and then loosely by DFT, which in a few left the potential's cell as it was.", "In our tests the cohesive energies of 22 transition metals missed by 0.4 eV per atom on average, and a compound carries its elements' errors in proportion.", "The states at the Fermi level are averaged over about 0.1 eV.", "A label such as Ge1 counts that element's sites, in the structure's order.", "The formation energy is relative to antiferromagnetic δ-Mn (lower in r²SCAN than its usual form), hcp Ru and diamond Ge.", "Our list of phases has no other structure of this formula, so none was compared.", "r²SCAN can give a metal moments that are too large, or that the real one lacks, and can choose the wrong order."], "caution": "Some of these results are doubtful; see the notes after them.", "structure": {"cell": {"a": 4.239, "c": 12.023}, "sites": [["Mn", "2a", 0, 0, 0], ["Ru", "8g", 0, 0.5, 0.1268], ["Ge", "2b", 0, 0, 0.5], ["Ge", "4e", 0, 0, 0.2451]], "relaxed_in": "r²SCAN", "before_relaxation": {"source": "a calculated one from the Alexandria database", "space_group": "I4/mmm", "cell": {"a": 4.277, "c": 12.102}, "sites": [["Mn", "2a", 0, 0, 0], ["Ru", "8g", 0, 0.5, 0.1259], ["Ge", "2b", 0, 0, 0.5], ["Ge", "4e", 0, 0, 0.2453]]}}, "values": {"formation_energy_eV_per_atom": -0.268, "energy_above_hull_meV_per_atom": 44, "cohesive_energy_eV_per_atom": 5.27, "band_gap_eV": 0.0, "states_at_fermi_level_per_eV_per_atom": 0.43, "unenhanced_sommerfeld_coefficient_mJ_per_K2_per_mol_of_atoms": 1.0, "density_g_per_cm3": 10.41, "volume_Å3_per_atom": 13.5, "magnetic_order": "antiferromagnetic", "kind_of_order_is_decided_in_this_method": true, "net_moment_μB_per_formula_unit": 0.0, "dimensions_of_bonding": 3, "is_polar": false, "nearest_neighbours_Å": {"Ru–Ge": 2.55, "Mn–Ru": 2.61}, "neighbours": {"Mn": "8 Ru at 2.61 Å and 6 Ge (2 at 2.95 and 4 at 3.00 Å)", "Ru": "6 Ge (2 at 2.55, 2 at 2.61 and 2 at 2.62 Å), 2 Mn at 2.61 Å and 6 Ru (1 at 2.96, 4 at 3.00 and 1 at 3.05 Å)", "Ge1": "8 Ru at 2.61 Å, 4 Mn at 3.00 Å and 2 Ge at 3.06 Å", "Ge2": "8 Ru (4 at 2.55 and 4 at 2.62 Å), 1 Mn at 2.95 Å and 5 Ge (4 at 3.00 and 1 at 3.06 Å)"}, "lowest_mixture_of_other_formulas": [{"formula": "Ru2MnGe", "space_group": "Fm-3m", "share_of_atoms": 0.5, "formation_energy_eV_per_atom": -0.352, "structure_is_from": "the Materials Project"}, {"formula": "Ru2Ge3", "space_group": "Pbcn", "share_of_atoms": 0.417, "formation_energy_eV_per_atom": -0.326, "structure_is_from": "the Materials Project"}, {"formula": "Ru", "share_of_atoms": 0.083}], "energy_above_that_mixture_meV_per_atom": 44}, "notes_on_the_results": {"notes": ["In its magnetic order, a distortion strains the crystal by up to 0.2% and shifts atoms by up to 0.01 Å, which is averaged out in the structure that is given."]}, "run_times": {"relaxation_and_ground_state": ["The learned potential PET-OMat, first guess at the structure, which DFT may not use (8 atoms): 7 s on 4 vCPUs (AMD EPYC).", "r²SCAN single point, 4 runs (spin-polarised): from 6 s (8 atoms, 100 k-points) to 30 s (8 atoms, 800 k-points) on 4 vCPUs, summing to 61 s.", "r²SCAN single point, 4 runs (16 atoms, spin-polarised): from 7 s (144 k-points, light settings) to 17 s (480 k-points) on 16 vCPUs, summing to 46 s.", "r²SCAN relaxation, 3 runs (spin-polarised): from 11 s (16 atoms, 200 k-points, 4 steps) to 16 s (8 atoms, 400 k-points, 5 steps) on 16 vCPUs, summing to 42 s.", "r²SCAN single point with band energies (16 atoms, 480 k-points, bands at 282 k-points, spin-polarised): 95 s on 16 vCPUs (Intel Xeon).", "Together these used 53 vCPU-minutes."]}}